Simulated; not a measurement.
{"formula": "Mg2Au3Bi", "space_group": "P4/mmm", "property": "electric field gradients and quadrupole couplings", "method": {"name": "r²SCAN", "program": "dft", "known_error": "These runs use's own PAW data, which differ from the ground state's."}, "notes": ["Spin–orbit coupling is left out, which can move the gradients at and beside Au and Bi. In our tests it moved some heavy elements' by next to nothing, and Bi's in Bi₂Se₃ by over half."], "caution": "Some of these results are doubtful; see the notes after them.", "values": {"sites": {"Mg": {"Vzz_1e21_V_per_m2": 0.4, "asymmetry": 0.0, "isotope": "25Mg", "quadrupole_coupling_size_MHz": 1.9, "highest_NQR_line_MHz": 0.571}, "Au1": {"Vzz_1e21_V_per_m2": -11.0, "asymmetry": 0.0, "isotope": "197Au", "quadrupole_coupling_size_MHz": 146, "highest_NQR_line_MHz": 73.0}, "Au2": {"Vzz_1e21_V_per_m2": -7.48, "asymmetry": 0.0, "isotope": "197Au", "quadrupole_coupling_size_MHz": 98.9, "highest_NQR_line_MHz": 49.4}, "Bi": {"Vzz_1e21_V_per_m2": 10.9, "asymmetry": 0.0, "Vzz_axis": "along c (towards a neighbouring Mg)", "isotope": "209Bi", "quadrupole_coupling_size_MHz": 111, "highest_NQR_line_MHz": 18.5}}}, "structure": {"cell": {"a": 3.383, "c": 10.356}, "sites": [["Mg", "2g", 0, 0, 0.1523], ["Au", "1c", 0.5, 0.5, 0], ["Au", "2h", 0.5, 0.5, 0.2902], ["Bi", "1b", 0, 0, 0.5]], "relaxed_in": "r²SCAN", "starting_structure": "a calculated one from the Alexandria database"}, "ground_state": {"method": "r²SCAN", "program": "dft", "energy_above_hull_meV_per_atom": 81, "magnetic_order": "none"}, "notes_on_the_results": {"notes": ["The gradients are for atoms at rest. Vzz is the tensor's principal value of largest size. A coupling is the size of eQVzz/h, for the isotope's tabulated quadrupole moment Q (Stone, IAEA, INDC(NDS)-0833, 2021, and for Bi arXiv:2503.19488). A site's number counts its element's sites in the structure's order.", "By Löwdin's projections in the DFT code, Bi's p orbital along the axis of Vzz holds 1.21 electrons, and the two across it 1.08 each on average. These counts move charge from anions to cations, so they compare only between sites with like neighbours, and to about 0.03 electron. In our tests an imbalance of under 0.2 electron followed the gradient poorly.", "The gradient at Au1 and Au2 is less sure than the known error says. Those of linear gold(I) were 11 to 38% too small, and those of square-planar gold(III) up to 1.9 mm/s off, most of all where the measured one is near zero.", "At Mg, Au1 and Au2, a coarser mesh of k-points may change the gradient by up to a quarter, or by 0.04 × 10²¹ V/m² where it is small."]}, "run_times": {"this_property": ["r²SCAN single point with electric field gradients (6 atoms, 3,380 k-points): 99 s on 4 vCPUs (Intel Xeon).", "r²SCAN single point with electric field gradients on a coarser k-mesh as a check (6 atoms, 1,536 k-points): 24 s on 4 vCPUs (Intel Xeon).", "r²SCAN single point (6 atoms, 726 k-points): 15 s on 4 vCPUs (AMD EPYC).", "Together these used 9.2 vCPU-minutes."]}}